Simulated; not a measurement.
{"formula": "ScAlB4", "space_group": "Pbam", "property": "relaxed structure and formation energy", "method": {"name": "r²SCAN", "program": "dft", "known_error": "On alloys and other crystals with few anions or none in our tests, it missed measured formation enthalpies by 0.05 eV per atom and volumes by 1.5% on average. Its competing phases and elements may have used any of our builds. Put on one zero, their energies agreed within 0.13 meV per atom in nine of ten, but about one magnetic run in fifty ended in another state."}, "notes": ["A learned potential took the relaxation's first steps, and DFT finished it. No distortion of lower symmetry was looked for, except any that an order of spins or orbitals brings, so the crystal may be unstable against one.", "The hull is built from a list of measured and predicted phases of these elements, in the same method. Most of those were relaxed by a learned potential and then loosely by DFT, which in a few left the potential's cell as it was.", "In our tests the cohesive energies of 22 transition metals missed by 0.4 eV per atom on average, and a compound carries its elements' errors in proportion.", "The states at the Fermi level are averaged over about 0.1 eV.", "A label such as B1 counts that element's sites, in the structure's order.", "The formation energy is relative to hcp Sc (ferromagnetic in r²SCAN, unlike the real metal; the moments lower that metal by about 40 meV per Sc atom), fcc Al and α-rhombohedral B."], "structure": {"cell": {"a": 5.827, "b": 11.287, "c": 3.407}, "sites": [["Sc", "4g", 0.1323, 0.1502, 0], ["Al", "4g", 0.1396, 0.4098, 0], ["B", "4h", 0.0232, 0.6948, 0.5], ["B", "4h", 0.1163, 0.5487, 0.5], ["B", "4h", 0.1309, 0.9694, 0.5], ["B", "4h", 0.2056, 0.8126, 0.5]], "relaxed_in": "r²SCAN", "before_relaxation": {"source": "a calculated one from the Open Quantum Materials Database", "space_group": "Pbam", "cell": {"a": 5.832, "b": 11.295, "c": 3.409}, "sites": [["Sc", "4g", 0.1324, 0.1501, 0], ["Al", "4g", 0.14, 0.4094, 0], ["B", "4h", 0.0226, 0.6949, 0.5], ["B", "4h", 0.1163, 0.5488, 0.5], ["B", "4h", 0.131, 0.9694, 0.5], ["B", "4h", 0.2055, 0.8125, 0.5]]}}, "values": {"formation_energy_eV_per_atom": -0.535, "energy_above_hull_meV_per_atom": 0, "cohesive_energy_eV_per_atom": 5.93, "band_gap_eV": 0.0, "states_at_fermi_level_per_eV_per_atom": 0.16, "unenhanced_sommerfeld_coefficient_mJ_per_K2_per_mol_of_atoms": 0.37, "density_g_per_cm3": 3.41, "volume_Å3_per_atom": 9.34, "magnetic_order": "none", "dimensions_of_bonding": 3, "is_polar": false, "nearest_neighbours_Å": {"B–B": 1.67, "Al–B": 2.22, "Sc–B": 2.52}, "neighbours": {"Sc": "14 B at 2.52 to 2.68 Å, 4 Al at 2.93 to 3.03 Å and 5 Sc (2 at 3.41, 2 at 3.68 and 1 at 3.72 Å)", "Al": "10 B at 2.22 to 2.32 Å, 1 Al at 2.61 Å and 4 Sc at 2.93 to 3.03 Å", "B1": "3 B (1 at 1.70, 1 at 1.74 and 1 at 1.85 Å), 2 Al at 2.28 Å and 4 Sc (2 at 2.60 and 2 at 2.68 Å)", "B2": "3 B (1 at 1.72 and 2 at 1.74 Å), 4 Al (2 at 2.31 and 2 at 2.32 Å) and 2 Sc at 2.52 Å", "B3": "3 B (1 at 1.67, 1 at 1.72 and 1 at 1.82 Å), 2 Al at 2.27 Å and 4 Sc at 2.66 Å", "B4": "3 B (1 at 1.70, 1 at 1.82 and 1 at 1.85 Å), 2 Al at 2.22 Å and 4 Sc (2 at 2.64 and 2 at 2.67 Å)"}, "lowest_mixture_of_other_formulas": [{"formula": "Sc2AlB6", "space_group": "Pbam", "share_of_atoms": 0.75, "formation_energy_eV_per_atom": -0.693, "structure_is_from": "OQMD"}, {"formula": "Al23B50", "space_group": "P-1", "share_of_atoms": 0.243, "formation_energy_eV_per_atom": -0.065, "structure_is_from": "the Materials Project"}, {"formula": "Al", "share_of_atoms": 0.007}], "energy_above_that_mixture_meV_per_atom": 0}, "notes_on_the_results": {"notes": ["Another structure of this formula, one built by analogy with a form of LuAlB₄, in space group Cmmm, lies 5 meV per atom above the crystal, which counts as a tie, and has nearly the same volume.", "The relaxed crystal is itself among the listed phases, one built by analogy with a form of LuAlB₄.", "No moments survive from a start with parallel spins."]}, "run_times": {"relaxation_and_ground_state": ["The learned potential PET-MAD, first guess at the structure, which DFT may not use (24 atoms): 17 s on 4 vCPUs (AMD EPYC).", "r²SCAN single point, 2 runs (24 atoms): 12 s (48 k-points, spin-polarised) and 12 s (162 k-points, light settings) on 4 vCPUs (AMD EPYC).", "r²SCAN single point, 2 runs (24 atoms): 9 s (162 k-points, spin-polarised, light settings) and 10 s (360 k-points) on 16 vCPUs (AMD EPYC).", "r²SCAN relaxation, 2 runs (24 atoms): 12 s (180 k-points, 6 steps) and 15 s (360 k-points, 5 steps) on 16 vCPUs (AMD EPYC).", "r²SCAN single point with band energies (24 atoms, 216 k-points, bands at 176 k-points): 10 s on 16 vCPUs (AMD EPYC).", "Together these used 18 vCPU-minutes."]}}